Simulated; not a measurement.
{"formula": "LaAuS", "space_group": "R-3m", "property": "Bader charges", "method": {"name": "r²SCAN+rVV10, with Bader's analysis of the density", "program": "our DFT code", "known_error": "In our tests on over 100 crystals, our DFT code's and VASP's mean charges of an element differed by 0.01 e in the median, and by about 0.3 e at most, in perchlorates, where our DFT code's match a calculation with all the electrons."}, "notes": ["A Bader charge is not an oxidation state: in a salt it's usually smaller, and in an alloy it also counts how the atoms share the space.", "Our own script averages the atoms' charges, and gives any maximum of the density on a bond between two like atoms of a non-metal or metalloid to those atoms.", "Electrons between the atoms, as in an electride, count as an atom's unless the density has a maximum there.", "The values leave out spin–orbit coupling."], "values": {"mean_charges_e": {"La": 1.87, "Au": -0.66, "S": -1.21}, "mean_basin_volumes_Å3": {"La": 21.6, "Au": 26.0, "S": 29.0}}, "structure": {"cell": {"a": 4.712, "c": 23.922}, "sites": [["La", "6c", 0, 0, 0.0884], ["Au", "6c", 0, 0, 0.3359], ["S", "6c", 0, 0, 0.2106]], "relaxed_in": "r²SCAN+rVV10", "starting_structure": "a calculated one from the Alexandria database"}, "ground_state": {"method": "r²SCAN+rVV10", "program": "our DFT code", "energy_above_hull_meV_per_atom": 134, "magnetic_order": "none"}, "run_times": {"this_property": ["Our DFT code, r²SCAN+rVV10 single point with Bader charges (6 atoms, 784 k-points): 28 s on 4 vCPUs (Intel Xeon)."]}}